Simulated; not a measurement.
{"formula": "CuMn2CrO6", "space_group": "P1", "property": "a calculation that gave no result", "of": {"calculation": "magnetocrystalline anisotropy", "settings": {"functional": "r2SCAN", "self-consistent": false}}, "method": {"name": "magnetocrystalline anisotropy, for the crystal as relaxed in r²SCAN+U (U = 3 eV on Cu, 1.7 eV on Mn and 1 eV on Cr)", "program": "dft"}, "notes": ["The remaining notes are on the crystal's structure and ground state.", "In our tests on ten oxides and oxychlorides of divalent Cu, the gap in r²SCAN with a U missed measured ones by 0.4 eV on average, and was from 1.0 too narrow to 0.4 too wide.", "r²SCAN+U can choose the wrong magnetic order, or give one to a crystal that really has none.", "Where Cu is beyond divalent, the gap and the moments can be false: r²SCAN with a U gave both to LaCuO₃, whose films are paramagnetic metals (Wang et al., arXiv:2504.07369, 2025).", "With a U, an order of the d orbitals can distort a crystal far more than it really does."], "caution": "The crystal's structure or ground state is in some doubt; see the notes after the results.", "structure": {"cell": {"a": 4.876, "b": 4.998, "c": 5.24, "alpha": 63.91, "beta": 89.06, "gamma": 62.37}, "sites": [["Cu", "1a", 0, 0, 0], ["Mn", "1a", 0.2843, 0.4409, 0.8706], ["Mn", "1a", 0.799, 0.4126, 0.3994], ["Cr", "1a", 0.4884, 0.0284, 0.4666], ["O", "1a", 0.0861, 0.2361, 0.182], ["O", "1a", 0.1865, 0.2367, 0.6734], ["O", "1a", 0.4379, 0.484, 0.1913], ["O", "1a", 0.5574, 0.5635, 0.6528], ["O", "1a", 0.7082, 0.873, 0.1991], ["O", "1a", 0.8758, 0.9474, 0.6646]], "relaxed_in": "r²SCAN+U (U = 3 eV on Cu, 1.7 eV on Mn and 1 eV on Cr)", "starting_structure": "a calculated one from the Alexandria database"}, "ground_state": {"method": "r²SCAN+U", "program": "dft", "energy_above_hull_meV_per_atom": 34, "magnetic_order": "ferrimagnetic"}, "notes_on_the_results": {"notes": ["The anisotropy is not settled, since the spins' response to spin–orbit coupling comes out unstable. An unstable response may be the method's fault, or the calculated collinear order may be no minimum.", "The remaining notes are on the crystal's structure and ground state.", "The crystal's relaxation began in space group R3 with 10 atoms in the primitive cell, and didn't keep that symmetry."]}, "run_times": {"this_calculation": ["r²SCAN single point with force-theorem magnetic anisotropy, stopped by an error, 3 runs (10 atoms, 180 k-points, spin-polarised): 52 to 81 s each on 16 vCPUs (AMD EPYC), summing to 3.1 min."]}}